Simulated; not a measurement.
{"formula": "GeSi", "crystal": "ordered SiGe", "space_group": "F-43m", "property": "how much a point defect lowers the lattice thermal conductivity", "of": {"defect": "Ca on Ge's site", "site": "4a (0, 0, 0)", "charge": -2, "unpaired_electrons": 0, "guest's_distance_from_that_site_in_r²SCAN_Å": 0.97, "masses_amu": {"Ca": 40.1, "Ge": 72.6}, "1e20_per_cm3_as_percent_of_the_atoms": 0.21}, "series": ["Defects on Ge's site in ordered SiGe, at a charge of −2, as scatterers of heat", "Ca on Ge's site in ordered SiGe, at each charge, as a scatterer of heat", "Ca on Ge's site in different crystals, at a charge of −2, as a scatterer of heat"], "method": {"programs": "VASP 6.6.1 for the forces, phono3py 4.13 for three-phonon scattering and the Boltzmann equation, FourPhonon 1.3 for four-phonon scattering, and our own scripts for the sum over the three lowest branches, isotope scattering (by Tamura's formula), relaxations, force constants and T-matrix", "steps": ["The defect's spin and starting structure were taken from a separate search of ours in VASP, among several structures. By that search's energies in r²SCAN, set against HSE06's band edges, this is its stable charge for Fermi levels from 0.69 to 1.09 eV above the valence-band top, in a gap of 1.09 eV.", "It was relaxed in r²SCAN in supercells of 64 and 216 sites, and from r²SCAN's structure in HSE06 and in PBEsol in 64, each at that method's own lattice constants, in a uniform background charge. Since one k-point can distort a defect in the small supercell, r²SCAN relaxed it there with 4 symmetric ones, and the force that one alone then leaves was taken out of the other two methods' relaxations. Its distances and stretching constants are given for the large supercell in r²SCAN, and for the small one in the other two.", "In each of those, force constants were calculated for the guest and its first neighbours, and for any far-moved or spin-bearing atoms and their neighbours, by moves of ±0.02 Å, with symmetry used for equivalent atoms. In r²SCAN's small supercell that was done for the nearest 20 atoms, out to about the second neighbours, and every method takes the outer ones' part from there. HSE06 and PBEsol take the change from the small supercell to the large one from r²SCAN. Further out, to about 11 Å, the change in the force constants comes from the defect's strain and the pure crystal's third-order constants.", "Each phonon's rate of scattering is the T-matrix's, which holds to all orders for one defect in an endless crystal (after Mingo and others, 2010). It's averaged over the defect's orientations, multiplied by the concentration, and added to the phonon's other rates. A rate that is given for a frequency is a weighted mean over the phonons within about 12% of it, each scaled to it as the fourth power (or within about 20% and as the square, for the pure crystal's). So near a sharp resonance it can be far from the rate at that very frequency. Mass and bonds interfere, so their separate parts don't add up to the whole. A resonance here is a frequency at which one scattering channel's phase shift rises through an odd multiple of π/2, where that channel scatters as strongly as it can. It may be sharp or very broad, and is counted only if the shift goes on by at least 0.1π before it falls back. The shifts are found with the crystal's spectrum smoothed over about 0.2% of its highest frequency, so a resonance that needs a sharper feature of that spectrum, such as a flat band's edge, isn't counted. In 200 tests on coarser grids of frequencies and wavevectors, 96% gave the same result within 3%. In the others the lowest resonance moved by up to 60%, or was found on only one grid.", "The pure crystal was relaxed in each method, at 0 K and with no thermal expansion. HSE06's was relaxed in r²SCAN with the hybrid's change in the forces and stress added, as found in a supercell of 64 atoms.", "Its harmonic force constants come from moving each atom by ±0.02 Å, in r²SCAN in a supercell of 216 atoms. HSE06's and PBEsol's are those, plus the method's own difference from r²SCAN in 64 atoms. Each supercell has one k-point, away from Γ, and a cutoff of 420 eV. The host's Ge has its d shell in the PAW core. The dipoles' long-range part has VASP's Born charges in PBEsol, and the electronic permittivity in r²SCAN from our DFT code.", "Its third- and fourth-order constants were fitted to the forces in small, randomly shaken supercells, in r²SCAN and in PBEsol. HSE06 has no fit of its own. It takes r²SCAN's, with the third order multiplied by 1.01, the ratio of the two methods' cubic forces in one shaken supercell.", "The conductivity is the lattice's alone, with three-phonon, four-phonon and natural isotope scattering, and is a mean over directions unless one is named. Relaxation times were summed over a mesh of 29,791 wavevectors, except in the three lowest branches, which our own script summed over 6,000 distinct ones that crowd towards Γ. There the three- and four-phonon rates are interpolated, with the three-phonon ones near Γ calculated on meshes two and four times as fine. For longer waves than were calculated, both are taken to fall as the square of the frequency. What the full solution of the Boltzmann equation adds to the relaxation times' result was taken from a mesh of 9,261 wavevectors, and the tunnelling between branches was added."], "known_error": "This method missed our pass mark against measurements at 300 K. For 11 impurities that give few free carriers, r²SCAN's added thermal resistivity is typically off by a factor of 1.6, either way, where the mark was 1.5. The worst three are off by 2.5 to 3, and the conductivity itself typically by 22%. Of 21 pairs of their samples that differ clearly, 15 are in the right order. A twelfth impurity gave no result. It's much worse for dopants that give free carriers. For five in Si, 3C-SiC and GaN, the measured added resistivity is typically four times r²SCAN's, and can be far more, probably because the carriers' own scattering is left out. So these values aren't those of a crystal with that many free carriers. The change in the force constants is cut off beyond the nearest atoms, in every method alike. Against r²SCAN's own forces for a frozen sound wave, on ten dopants, that put the bonds' part of the scattering off by about 10% in the middle of the acoustic band, and by a typical factor of 1.5 (2.7 at worst) at the lowest frequencies tested, either way. Against published calculations of 12 defects, r²SCAN's added resistivity is within 40% for nine. For three shallow dopants it's about two to four times smaller than theirs, which we haven't explained."}, "results": {"r²SCAN": {"mean_conductivity_at_300_K_without_free_carriers_W_per_m_K": {"pure": 128, "1e17 per cm³": 126, "1e18 per cm³": 114, "1e19 per cm³": 74.4, "1e20 per cm³": 31.0, "1e21 per cm³": 11.3}, "defects_per_cm3_that_lower_it_by": {"a tenth": 8.7e+17, "half": 1.6e+19}, "with_1e20_defects_per_cm3": {"fall_at_300_K_percent": 76, "added_thermal_resistivity_at_300_K_m_K_per_kW": 24, "conductivity_at_300_K_with_part_of_the_scattering_W_per_m_K": {"the change of mass alone": 103, "the change of the bonds alone": 30.1}, "other_conductivities_W_per_m_K": {"at 200 K": {"pure": 194, "with_defects": 43.4}, "at 400 K": {"pure": 95.0, "with_defects": 25.4}, "at 600 K": {"pure": 61.1, "with_defects": 19.6}, "with boundaries that limit free paths to 20 nm, at 300 K": {"pure": 10.5, "with_defects": 6.13}, "with boundaries that limit free paths to 100 nm, at 300 K": {"pure": 29.5, "with_defects": 10.2}, "with boundaries that limit free paths to 1000 nm, at 300 K": {"pure": 73.1, "with_defects": 15.7}}, "below_which_half_of_the_heat_is_carried_by_relaxation_times_at_300_K": {"frequency_THz": {"pure": 2.1}, "free_path_nm": {"pure": 780}}, "mean_scattering_rates_of_phonons_at_300_K_per_ns": {"0.5 THz": {"by_the_defects": 0.1, "by_their_mass_alone": 0.0019, "by_their_bonds_alone": 0.1, "in_the_pure_crystal": 0.74}, "1 THz": {"by_the_defects": 1.9, "by_their_mass_alone": 0.032, "by_their_bonds_alone": 2.1, "in_the_pure_crystal": 1.9}, "1.5 THz": {"by_the_defects": 22, "by_their_mass_alone": 0.17, "by_their_bonds_alone": 190, "in_the_pure_crystal": 2.6}, "2 THz": {"by_the_defects": 100, "by_their_mass_alone": 0.65, "by_their_bonds_alone": 84, "in_the_pure_crystal": 4.0}, "3 THz": {"by_the_defects": 160, "by_their_mass_alone": 7.0, "by_their_bonds_alone": 160, "in_the_pure_crystal": 22}, "4 THz": {"by_the_defects": 130, "by_their_mass_alone": 25, "by_their_bonds_alone": 130, "in_the_pure_crystal": 33}}}, "lowest_resonance": {"frequency_THz": 1.7}, "the_guest's_neighbours": [{"to": "3 Si", "distance_Å": 2.82, "stretching_constant_eV_per_Å2": 4.6}, {"to": "1 Si", "distance_Å": 2.89, "stretching_constant_eV_per_Å2": 3.7}], "Ge's_neighbours_in_the_pure_crystal": [{"to": "4 Si", "distance_Å": 2.4, "stretching_constant_eV_per_Å2": 7.3}], "principal_stiffnesses_against_moving_that_atom_alone_eV_per_Å2": {"Ca": [4.1, 4.1, 9.9], "Ge in the pure crystal": [12.7, 12.7, 12.7]}}, "HSE06": {"mean_conductivity_at_300_K_without_free_carriers_W_per_m_K": {"pure": 133, "1e17 per cm³": 132, "1e18 per cm³": 121, "1e19 per cm³": 81.7, "1e20 per cm³": 35.0, "1e21 per cm³": 12.9}, "defects_per_cm3_that_lower_it_by": {"a tenth": 1.1e+18, "half": 1.9e+19}, "with_1e20_defects_per_cm3": {"fall_at_300_K_percent": 74, "added_thermal_resistivity_at_300_K_m_K_per_kW": 21, "conductivity_at_300_K_with_part_of_the_scattering_W_per_m_K": {"the change of mass alone": 107, "the change of the bonds alone": 33.8}, "other_conductivities_W_per_m_K": {"at 200 K": {"pure": 203, "with_defects": 49.3}, "at 400 K": {"pure": 99.5, "with_defects": 28.5}, "at 600 K": {"pure": 64.4, "with_defects": 21.9}, "with boundaries that limit free paths to 20 nm, at 300 K": {"pure": 10.7, "with_defects": 6.38}, "with boundaries that limit free paths to 100 nm, at 300 K": {"pure": 30.5, "with_defects": 10.8}, "with boundaries that limit free paths to 1000 nm, at 300 K": {"pure": 75.5, "with_defects": 17.1}}, "below_which_half_of_the_heat_is_carried_by_relaxation_times_at_300_K": {"frequency_THz": {"pure": 2.2}, "free_path_nm": {"pure": 810}}, "mean_scattering_rates_of_phonons_at_300_K_per_ns": {"0.5 THz": {"by_the_defects": 0.084, "by_their_mass_alone": 0.0019, "by_their_bonds_alone": 0.083, "in_the_pure_crystal": 0.68}, "1 THz": {"by_the_defects": 1.5, "by_their_mass_alone": 0.031, "by_their_bonds_alone": 1.6, "in_the_pure_crystal": 1.9}, "1.5 THz": {"by_the_defects": 13, "by_their_mass_alone": 0.17, "by_their_bonds_alone": 70, "in_the_pure_crystal": 2.6}, "2 THz": {"by_the_defects": 160, "by_their_mass_alone": 0.63, "by_their_bonds_alone": 67, "in_the_pure_crystal": 3.8}, "3 THz": {"by_the_defects": 160, "by_their_mass_alone": 6.9, "by_their_bonds_alone": 160, "in_the_pure_crystal": 22}, "4 THz": {"by_the_defects": 120, "by_their_mass_alone": 25, "by_their_bonds_alone": 130, "in_the_pure_crystal": 30}}}, "lowest_resonance": {"frequency_THz": 1.9}, "the_guest's_neighbours": [{"to": "3 Si", "distance_Å": 2.81, "stretching_constant_eV_per_Å2": 4.8}, {"to": "1 Si"}], "Ge's_neighbours_in_the_pure_crystal": [{"to": "4 Si", "distance_Å": 2.4, "stretching_constant_eV_per_Å2": 7.7}], "principal_stiffnesses_against_moving_that_atom_alone_eV_per_Å2": {"Ca": [10.0], "Ge in the pure crystal": [13.1, 13.1, 13.1]}}, "PBEsol": {"no_result": "Relaxed in PBEsol with one k-point, it left r²SCAN's structure, so it was relaxed again with 4 symmetric ones. Its force constants, which have one k-point, then leave a distortion unstable, along which it gains under 1 meV with the symmetric ones. So that is probably the single k-point's doing, and no harmonic scattering rates can be given."}}, "structure": {"host": {"cell_in_Å": {"r²SCAN": {"a": 5.553}, "HSE06": {"a": 5.546}, "PBEsol": {"a": 5.56}}, "sites_in_r²SCAN": [["Ge", "4a", 0.0, 0.0, 0.0], ["Si", "4c", 0.25, 0.25, 0.25]], "starting_structure": "a calculated one from the Materials Project"}, "the_guest's_place_in_r²SCAN_as_fractions_of_the_cell": [0.899, 0.899, 0.101], "nearby_atoms_in_r²SCAN_in_Å_from_the_guest_with_x_along_a_and_y_in_the_plane_of_a_and_b": [["Ca", 0.0, 0.0, 0.0], ["Si", 1.92, 1.92, 0.78], ["Si", -0.78, 1.92, -1.92], ["Si", 1.92, -0.78, -1.92], ["Si", -1.67, -1.67, 1.67], ["Ge", -2.25, -2.25, -0.63], ["Ge", 0.63, -2.25, 2.25], ["Ge", -2.25, 0.63, 2.25], ["Ge", -2.2, 0.63, -3.35], ["Ge", 3.36, 0.63, 2.2], ["Ge", 3.36, -2.2, -0.63], ["Ge", 0.63, -2.2, -3.35], ["Ge", -2.2, 3.35, -0.63], ["Ge", 0.63, 3.35, 2.2], ["Si", -3.6, -0.79, -1.99], ["Si", 1.99, -0.79, 3.6], ["Si", 1.99, -3.6, 0.79], ["Si", -0.79, -3.6, -1.99], ["Si", -3.6, 1.99, 0.79], ["Si", -0.79, 1.99, 3.6]]}, "notes": {"on all the methods": ["These values are for this defect alone, spread at random, with no clusters or precipitates. The higher concentrations may be far more than the crystal can dissolve.", "A charged defect comes with free carriers or with other defects that balance its charge, and their own scattering is left out, as is any heat that carriers conduct. For a shallow dopant, the free carriers can scatter more than the dopant does.", "In r²SCAN the guest has moved 1.0 Å off the site of the Ge that it replaces, so it isn't a plain substitution.", "Spin–orbit coupling is left out.", "In r²SCAN, the added resistivity at 1e20 per cm³ changes by 1.9% without the finest mesh of wavevectors, by relaxation times, and by 1.6% if the second neighbours' own force constants come from the strain alone.", "In the small supercell, one k-point leaves a force of up to 0.20 eV/Å in r²SCAN on the structure that was relaxed with several. So the defect feels its periodic images strongly there, and the other methods' differences from r²SCAN are less sure.", "The real material's atoms are disordered, which scatters phonons strongly. This ordered model conducts much better, so a defect lowers its conductivity by a larger share.", "The pure crystal's own force constants and scattering rates were calculated once beforehand, in 105 core-hours, which the runs below leave out.", "VASP prints its BRMIX warning once in a charged cell's first, rough run, since that starts from neutral atoms' density. That one is harmless."], "on r²SCAN": ["The guest is held so loosely that it would move by 0.16 Å (root mean square) along its softest direction at 300 K, against 0.08 Å in the pure crystal. Harmonic force constants describe that poorly, so these values are rough."]}, "run_times": ["r²SCAN relaxation in VASP, 2 runs (64 to 216 atoms): 410 to 632 s each on 32 vCPUs (Intel Xeon).", "r²SCAN relaxation in VASP (64 atoms): 69 s on 16 vCPUs (Intel Xeon).", "r²SCAN force constants in VASP (64 atoms): 895 s on 16 vCPUs (AMD EPYC).", "the change in the force constants, and the supercell's stability, 8 runs: 1 to 3 s each on 4 vCPUs (AMD EPYC, Intel Xeon).", "r²SCAN force constants in VASP, 5 runs (216 atoms): 997 to 1,676 s each on 32 vCPUs (AMD EPYC, Intel Xeon).", "the T-matrix, and the Boltzmann equation in phono3py, 2 runs: 434 to 474 s each on 16 vCPUs (AMD EPYC).", "the scattering's phase shifts, for any resonances, 2 runs: 95 s each on 16 vCPUs (AMD EPYC, Intel Xeon).", "HSE06 relaxation in VASP (64 atoms): 421 s on 16 vCPUs (AMD EPYC).", "HSE06 force constants in VASP, 2 runs (64 atoms): 839 to 1,842 s each on 16 vCPUs (AMD EPYC).", "PBEsol relaxation in VASP, 4 runs (64 atoms): 31 to 163 s each on 16 vCPUs (AMD EPYC).", "PBEsol force constants in VASP, 5 runs (64 atoms): 339 to 499 s each on 16 vCPUs (AMD EPYC, Intel Xeon).", "PBEsol relaxation in VASP, 3 runs (64 atoms): 142 to 298 s each on 32 vCPUs (AMD EPYC, Intel Xeon)."]}